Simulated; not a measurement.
{"material": "amorphous Tb₀.₆Si₀.₄O₁.₇ on 4H-SiC", "family": "amorphous insulators on GaN and silicon carbide", "design": {"channel": "4H-SiC", "host": "Tb", "guest": "Si", "share": 0.4, "nitrogen": 0}, "what": "one periodic stack of amorphous Tb₀.₆Si₀.₄O₁.₇ and 4H-SiC(0001), with two interfaces", "formula": "Tb22C120H24O75Si135", "method": "Quenched from the melt with the learned potential PET-MAD, and partly relaxed in r²SCAN (our DFT code) with the channel's inner planes held. The barriers use this stack's line-up, HSE06 edges for the channel, and dielectric-dependent PBE0 edges for the vibrating glass. The channel is two mirrored halves, whose backs are capped with hydrogen and face each other across a gap.", "check_against_measurements": {"summary": "Barriers for holes were compared with 18 photoemission values from three groups, mostly of simple oxides on GaN. A change of insulator within one group's values was 0.63 eV off, against 1.03 eV for predicting no change, but among the metal oxides alone it was hardly better than predicting no change. Barriers for electrons failed the same check (1.6 eV off, no better than no change), and oxynitrides, the interface's own dipole and the other properties are unchecked.", "properties": {"barrier for holes": {"bar": "missed, with an error in a change of 0.63 eV, where 0.5 was allowed and predicting no change gives 1.03", "least_change_taken_as_resolved": "0.65 eV"}}, "failed": {"barrier for electrons": "an error in a change of 1.63 eV, against a bar of 0.50 and 1.60 for predicting no change"}}, "known_limit": "Against 12 measured cases on GaN and SiC, ten of this method's conduction edges were within about 0.8 eV, as often high as low. MgO's was about 3 eV too low, and that of an oxide of Al and Ti 1.5 eV too high. So a change in the barrier for electrons between insulators was no better than predicting none. Where our DFT code holds a lanthanide's 4f shell in the core, it uses pslibrary's PAW files with an added f projector. That projector was set by agreement with VASP, so a repeat in VASP isn't wholly independent.", "caveats": ["The learned potential treated Tb as Y. DFT has Tb with its 4f shell in the core, so the edges leave out any 4f levels.", "By our own rule, a cell is partly crystallised if its cations' strongest Bragg peak is over half a perfect crystal's. Glassy ones have 0.15 to 0.4 of it, and some lie between.", "The hybrid's gaps of these glasses can miss those of real films by about 2 eV either way. Silica's is 9.9 eV against a measured 8.9 (Afanas'ev and Stesmans, 2000), and MgO's barriers on GaN are 2.3 eV for holes and 0.1 for electrons, against a measured 1.2 and 2.8 (Supardan and colleagues, 2019)."], "quench_ps": 13.8, "partly_crystallised": false, "strongest_bragg_peak_of_the_cations": 0.21, "barriers_ev": {"electrons": 1.254, "holes": 2.225}, "r2scan_gap_at_one_k_point_ev": 2.676, "largest_force_left_ev_angstrom": 0.088, "structure_from_learned_potential": {"lattice_angstrom": [[9.228, 5.328, 0.0], [-9.228, 5.328, 0.0], [0.0, 0.0, 45.558]], "sites_fractional": [["Si", 0.0019, 0.5054, 0.6015], ["Si", 0.1676, 0.8367, 0.6006], ["Si", 0.9991, 0.9979, 0.6012], ["Si", 0.1629, 0.3325, 0.6031], ["Si", 0.341, 0.6735, 0.6003], ["Si", 0.333, 0.1709, 0.605], ["Si", 0.4966, 0.503, 0.6033], ["Si", 0.672, 0.837, 0.6005], ["Si", 0.4998, 0.0034, 0.6019], ["Si", 0.6691, 0.3359, 0.6042], ["Si", 0.8347, 0.668, 0.599], ["Si", 0.8301, 0.1649, 0.6027], ["C", 0.1701, 0.6696, 0.5881], ["C", 0.3326, 0.0047, 0.5889], ["C", 0.1673, 0.1681, 0.5887], ["C", 0.3319, 0.5005, 0.5884], ["C", 0.5048, 0.8387, 0.5869], ["C", 0.5009, 0.3369, 0.5905], ["C", 0.6653, 0.6653, 0.5881], ["C", 0.8359, 0.0033, 0.5872], ["C", 0.6669, 0.1703, 0.5883], ["C", 0.8343, 0.5004, 0.5878], ["C", 0.0006, 0.8335, 0.5863], ["C", 0.9979, 0.3358, 0.5892], ["Si", 0.1671, 0.6669, 0.5462], ["Si", 0.333, 0.0015, 0.5468], ["Si", 0.1672, 0.167, 0.547], ["Si", 0.3332, 0.4995, 0.5466], ["Si", 0.5011, 0.8347, 0.546], ["Si", 0.4998, 0.3338, 0.5475], ["Si", 0.6657, 0.6658, 0.5462], ["Si", 0.8337, 0.001, 0.5462], ["Si", 0.6668, 0.1675, 0.5468], ["Si", 0.8332, 0.4991, 0.5462], ["Si", 0.0003, 0.8337, 0.5455], ["Si", 0.9994, 0.3337, 0.5469], ["C", 0.1667, 0.5, 0.5326], ["C", 0.3333, 0.8333, 0.5326], ["C", 0.1667, 1.0, 0.5326], ["C", 0.3333, 0.3333, 0.5326], ["C", 0.5, 0.6667, 0.5326], ["C", 0.5, 0.1667, 0.5326], ["C", 0.6667, 0.5, 0.5326], ["C", 0.8333, 0.8333, 0.5326], ["C", 0.6667, 1.0, 0.5326], ["C", 0.8333, 0.3333, 0.5326], ["C", 0.0, 0.6667, 0.5326], ["C", 0.0, 0.1667, 0.5326], ["Si", 0.1667, 0.5, 0.491], ["Si", 0.3333, 0.8333, 0.491], ["Si", 0.1667, 1.0, 0.491], ["Si", 0.3333, 0.3333, 0.491], ["Si", 0.5, 0.6667, 0.491], ["Si", 0.5, 0.1667, 0.491], ["Si", 0.6667, 0.5, 0.491], ["Si", 0.8333, 0.8333, 0.491], ["Si", 0.6667, 1.0, 0.491], ["Si", 0.8333, 0.3333, 0.491], ["Si", 0.0, 0.6667, 0.491], ["Si", 0.0, 0.1667, 0.491], ["C", 0.1667, 0.6667, 0.4771], ["C", 0.3333, 0.0, 0.4771], ["C", 0.1667, 0.1667, 0.4771], ["C", 0.3333, 0.5, 0.4771], ["C", 0.5, 0.8333, 0.4771], ["C", 0.5, 0.3333, 0.4771], ["C", 0.6667, 0.6667, 0.4771], ["C", 0.8333, 0.0, 0.4771], ["C", 0.6667, 0.1667, 0.4771], ["C", 0.8333, 0.5, 0.4771], ["C", 0.0, 0.8333, 0.4771], ["C", 0.0, 0.3333, 0.4771], ["Si", 0.1667, 0.6667, 0.4357], ["Si", 0.3333, 0.0, 0.4357], ["Si", 0.1667, 0.1667, 0.4357], ["Si", 0.3333, 0.5, 0.4357], ["Si", 0.5, 0.8333, 0.4357], ["Si", 0.5, 0.3333, 0.4357], ["Si", 0.6667, 0.6667, 0.4357], ["Si", 0.8333, 0.0, 0.4357], ["Si", 0.6667, 0.1667, 0.4357], ["Si", 0.8333, 0.5, 0.4357], ["Si", 0.0, 0.8333, 0.4357], ["Si", 0.0, 0.3333, 0.4357], ["C", 1.0, 0.5, 0.422], ["C", 0.1667, 0.8333, 0.422], ["C", 0.0, 0.0, 0.422], ["C", 0.1667, 0.3333, 0.422], ["C", 0.3333, 0.6667, 0.422], ["C", 0.3333, 0.1667, 0.422], ["C", 0.5, 0.5, 0.422], ["C", 0.6667, 0.8333, 0.422], ["C", 0.5, 1.0, 0.422], ["C", 0.6667, 0.3333, 0.422], ["C", 0.8333, 0.6667, 0.422], ["C", 0.8333, 0.1667, 0.422], ["Si", 1.0, 0.5, 0.3805], ["Si", 0.1667, 0.8333, 0.3805], ["Si", 0.0, 0.0, 0.3805], ["Si", 0.1667, 0.3333, 0.3805], ["Si", 0.3333, 0.6667, 0.3805], ["Si", 0.3333, 0.1667, 0.3805], ["Si", 0.5, 0.5, 0.3805], ["Si", 0.6667, 0.8333, 0.3805], ["Si", 0.5, 1.0, 0.3805], ["Si", 0.6667, 0.3333, 0.3805], ["Si", 0.8333, 0.6667, 0.3805], ["Si", 0.8333, 0.1667, 0.3805], ["C", 0.1667, 0.6667, 0.3666], ["C", 0.3333, 0.0, 0.3666], ["C", 0.1667, 0.1667, 0.3666], ["C", 0.3333, 0.5, 0.3666], ["C", 0.5, 0.8333, 0.3666], ["C", 0.5, 0.3333, 0.3666], ["C", 0.6667, 0.6667, 0.3666], ["C", 0.8333, 0.0, 0.3666], ["C", 0.6667, 0.1667, 0.3666], ["C", 0.8333, 0.5, 0.3666], ["C", 0.0, 0.8333, 0.3666], ["C", 0.0, 0.3333, 0.3666], ["H", 0.1667, 0.6667, 0.3431], ["H", 0.3333, 0.0, 0.3431], ["H", 0.1667, 0.1667, 0.3431], ["H", 0.3333, 0.5, 0.3431], ["H", 0.5, 0.8333, 0.3431], ["H", 0.5, 0.3333, 0.3431], ["H", 0.6667, 0.6667, 0.3431], ["H", 0.8333, 0.0, 0.3431], ["H", 0.6667, 0.1667, 0.3431], ["H", 0.8333, 0.5, 0.3431], ["H", 0.0, 0.8333, 0.3431], ["H", 0.0, 0.3333, 0.3431], ["Si", 0.01, 0.5081, 0.9986], ["Si", 0.159, 0.8349, 0.9988], ["Si", 0.9967, 0.0053, 0.0014], ["Si", 0.1698, 0.3349, 0.9991], ["Si", 0.3354, 0.6679, 0.001], ["Si", 0.3374, 0.1713, 0.9993], ["Si", 0.5004, 0.502, 0.001], ["Si", 0.6663, 0.8405, 0.0023], ["Si", 0.4987, 0.9986, 0.9984], ["Si", 0.6695, 0.3354, 0.0002], ["Si", 0.83, 0.6697, 0.0003], ["Si", 0.8333, 0.1713, 0.0018], ["C", 0.1691, 0.6736, 0.0135], ["C", 0.3307, 0.9996, 0.012], ["C", 0.1676, 0.1673, 0.0134], ["C", 0.3341, 0.5003, 0.0144], ["C", 0.4999, 0.8361, 0.0146], ["C", 0.5026, 0.3369, 0.0142], ["C", 0.6664, 0.6705, 0.0136], ["C", 0.8329, 0.0044, 0.0159], ["C", 0.6645, 0.1667, 0.0141], ["C", 0.8386, 0.5063, 0.0122], ["C", 0.9953, 0.8358, 0.0135], ["C", 0.0028, 0.3385, 0.0129], ["Si", 0.167, 0.6681, 0.055], ["Si", 0.3328, 0.9996, 0.0545], ["Si", 0.1671, 0.167, 0.0551], ["Si", 0.3333, 0.4995, 0.0554], ["Si", 0.5, 0.8343, 0.0556], ["Si", 0.4999, 0.3335, 0.0553], ["Si", 0.6667, 0.6671, 0.0556], ["Si", 0.8332, 0.0009, 0.0564], ["Si", 0.6657, 0.1662, 0.0553], ["Si", 0.8347, 0.5014, 0.0548], ["Si", 0.9992, 0.8335, 0.0554], ["Si", 0.0008, 0.3348, 0.0549], ["C", 0.1667, 0.5, 0.069], ["C", 0.3333, 0.8333, 0.069], ["C", 0.1667, 1.0, 0.069], ["C", 0.3333, 0.3333, 0.069], ["C", 0.5, 0.6667, 0.069], ["C", 0.5, 0.1667, 0.069], ["C", 0.6667, 0.5, 0.069], ["C", 0.8333, 0.8333, 0.069], ["C", 0.6667, 1.0, 0.069], ["C", 0.8333, 0.3333, 0.069], ["C", 0.0, 0.6667, 0.069], ["C", 0.0, 0.1667, 0.069], ["Si", 0.1667, 0.5, 0.1105], ["Si", 0.3333, 0.8333, 0.1105], ["Si", 0.1667, 1.0, 0.1105], ["Si", 0.3333, 0.3333, 0.1105], ["Si", 0.5, 0.6667, 0.1105], ["Si", 0.5, 0.1667, 0.1105], ["Si", 0.6667, 0.5, 0.1105], ["Si", 0.8333, 0.8333, 0.1105], ["Si", 0.6667, 1.0, 0.1105], ["Si", 0.8333, 0.3333, 0.1105], ["Si", 0.0, 0.6667, 0.1105], ["Si", 0.0, 0.1667, 0.1105], ["C", 0.1667, 0.6667, 0.1244], ["C", 0.3333, 0.0, 0.1244], ["C", 0.1667, 0.1667, 0.1244], ["C", 0.3333, 0.5, 0.1244], ["C", 0.5, 0.8333, 0.1244], ["C", 0.5, 0.3333, 0.1244], ["C", 0.6667, 0.6667, 0.1244], ["C", 0.8333, 0.0, 0.1244], ["C", 0.6667, 0.1667, 0.1244], ["C", 0.8333, 0.5, 0.1244], ["C", 0.0, 0.8333, 0.1244], ["C", 0.0, 0.3333, 0.1244], ["Si", 0.1667, 0.6667, 0.1658], ["Si", 0.3333, 0.0, 0.1658], ["Si", 0.1667, 0.1667, 0.1658], ["Si", 0.3333, 0.5, 0.1658], ["Si", 0.5, 0.8333, 0.1658], ["Si", 0.5, 0.3333, 0.1658], ["Si", 0.6667, 0.6667, 0.1658], ["Si", 0.8333, 0.0, 0.1658], ["Si", 0.6667, 0.1667, 0.1658], ["Si", 0.8333, 0.5, 0.1658], ["Si", 0.0, 0.8333, 0.1658], ["Si", 0.0, 0.3333, 0.1658], ["C", 1.0, 0.5, 0.1795], ["C", 0.1667, 0.8333, 0.1795], ["C", 0.0, 0.0, 0.1795], ["C", 0.1667, 0.3333, 0.1795], ["C", 0.3333, 0.6667, 0.1795], ["C", 0.3333, 0.1667, 0.1795], ["C", 0.5, 0.5, 0.1795], ["C", 0.6667, 0.8333, 0.1795], ["C", 0.5, 1.0, 0.1795], ["C", 0.6667, 0.3333, 0.1795], ["C", 0.8333, 0.6667, 0.1795], ["C", 0.8333, 0.1667, 0.1795], ["Si", 1.0, 0.5, 0.2211], ["Si", 0.1667, 0.8333, 0.2211], ["Si", 0.0, 0.0, 0.2211], ["Si", 0.1667, 0.3333, 0.2211], ["Si", 0.3333, 0.6667, 0.2211], ["Si", 0.3333, 0.1667, 0.2211], ["Si", 0.5, 0.5, 0.2211], ["Si", 0.6667, 0.8333, 0.2211], ["Si", 0.5, 1.0, 0.2211], ["Si", 0.6667, 0.3333, 0.2211], ["Si", 0.8333, 0.6667, 0.2211], ["Si", 0.8333, 0.1667, 0.2211], ["C", 0.1667, 0.6667, 0.2349], ["C", 0.3333, 0.0, 0.2349], ["C", 0.1667, 0.1667, 0.2349], ["C", 0.3333, 0.5, 0.2349], ["C", 0.5, 0.8333, 0.2349], ["C", 0.5, 0.3333, 0.2349], ["C", 0.6667, 0.6667, 0.2349], ["C", 0.8333, 0.0, 0.2349], ["C", 0.6667, 0.1667, 0.2349], ["C", 0.8333, 0.5, 0.2349], ["C", 0.0, 0.8333, 0.2349], ["C", 0.0, 0.3333, 0.2349], ["H", 0.1667, 0.6667, 0.2584], ["H", 0.3333, 0.0, 0.2584], ["H", 0.1667, 0.1667, 0.2584], ["H", 0.3333, 0.5, 0.2584], ["H", 0.5, 0.8333, 0.2584], ["H", 0.5, 0.3333, 0.2584], ["H", 0.6667, 0.6667, 0.2584], ["H", 0.8333, 0.0, 0.2584], ["H", 0.6667, 0.1667, 0.2584], ["H", 0.8333, 0.5, 0.2584], ["H", 0.0, 0.8333, 0.2584], ["H", 0.0, 0.3333, 0.2584], ["O", 0.6193, 0.4451, 0.9191], ["O", 0.3424, 0.2941, 0.8641], ["Tb", 0.9907, 0.0368, 0.8816], ["Tb", 0.8797, 0.6053, 0.7288], ["Si", 0.5658, 0.0863, 0.7177], ["O", 0.4058, 0.5591, 0.8368], ["O", 0.8432, 0.8328, 0.7328], ["Tb", 0.9339, 0.2595, 0.8255], ["Tb", 0.3251, 0.3279, 0.8132], ["O", 0.475, 0.1744, 0.7168], ["O", 0.8527, 0.6704, 0.6357], ["O", 0.3557, 0.1846, 0.9639], ["Si", 0.6479, 0.581, 0.939], ["Si", 0.981, 0.7775, 0.9387], ["O", 0.2451, 0.4816, 0.7359], ["Tb", 0.7491, 0.4367, 0.8034], ["O", 0.9294, 0.8803, 0.8416], ["Tb", 0.3071, 0.307, 0.931], ["O", 0.6886, 0.1668, 0.6918], ["Si", 0.0937, 0.595, 0.9303], ["O", 0.5184, 0.5144, 0.9643], ["O", 0.5563, 0.4255, 0.8223], ["O", 0.0464, 0.4539, 0.9091], ["O", 0.6291, 0.0702, 0.7486], ["O", 0.1703, 0.431, 0.8047], ["Tb", 0.8077, 0.4255, 0.887], ["O", 0.6835, 0.8319, 0.6358], ["O", 0.9226, 0.6634, 0.8134], ["O", 0.3299, 0.5131, 0.9055], ["O", 0.7894, 0.6156, 0.8658], ["O", 0.9659, 0.6341, 0.9216], ["Si", 0.4062, 0.1878, 0.8722], ["O", 0.285, 0.5472, 0.6814], ["O", 0.0433, 0.5287, 0.9632], ["O", 0.3029, 0.9073, 0.7599], ["O", 0.9895, 0.8903, 0.9155], ["Si", 0.1648, 0.4193, 0.893], ["O", 0.7303, 0.2065, 0.9081], ["O", 0.0788, 0.6235, 0.7579], ["Si", 0.9934, 0.0004, 0.8132], ["O", 0.3668, 0.6869, 0.636], ["O", 0.4668, 0.9199, 0.7048], ["O", 0.5787, 0.2963, 0.8741], ["O", 0.3339, 0.184, 0.6415], ["O", 0.5179, 0.7213, 0.7544], ["O", 0.1114, 0.0449, 0.7137], ["Tb", 0.283, 0.0955, 0.7464], ["O", 0.1501, 0.3253, 0.6385], ["Tb", 0.5256, 0.3247, 0.6754], ["Tb", 0.539, 0.1767, 0.9346], ["O", 0.3433, 0.3464, 0.7], ["O", 0.6798, 0.8635, 0.9657], ["Tb", 0.2966, 0.8437, 0.8706], ["O", 0.3453, 0.6644, 0.9663], ["O", 0.0849, 0.15, 0.8326], ["O", 0.5507, 0.7224, 0.6825], ["O", 0.8163, 0.6796, 0.9598], ["O", 0.8327, 0.1522, 0.9658], ["O", 0.0769, 0.7662, 0.8622], ["O", 0.1825, 0.3308, 0.9642], ["Si", 0.2526, 0.5495, 0.8306], ["O", 0.819, 0.0896, 0.8656], ["O", 0.3474, 0.1321, 0.906], ["Tb", 0.7699, 0.7516, 0.6739], ["O", 0.6787, 0.3476, 0.6402], ["O", 0.9262, 0.1081, 0.7425], ["Tb", 0.338, 0.7393, 0.7358], ["Si", 0.426, 0.6163, 0.6596], ["Tb", 0.1473, 0.7792, 0.7931], ["Si", 0.7159, 0.0627, 0.8937], ["Tb", 0.5224, 0.5122, 0.7422], ["O", 0.6308, 0.6907, 0.9179], ["O", 0.1111, 0.8225, 0.963], ["Si", 0.0023, 0.684, 0.6508], ["O", 0.3687, 0.3046, 0.7678], ["O", 0.2442, 0.7254, 0.9166], ["Si", 0.9424, 0.9986, 0.7198], ["O", 0.8211, 0.1556, 0.6385], ["O", 0.4994, 0.9915, 0.9626], ["O", 0.6774, 0.3357, 0.9654], ["O", 0.0687, 0.2934, 0.6963], ["O", 0.999, 0.5312, 0.6397], ["O", 0.8541, 0.008, 0.8016], ["O", 0.0992, 0.9734, 0.7917], ["Tb", 0.7169, 0.9354, 0.7619], ["O", 0.8049, 0.0067, 0.9172], ["O", 0.4862, 0.5173, 0.6413], ["Tb", 0.4687, 0.7567, 0.9293], ["Tb", 0.5491, 0.5099, 0.8656], ["O", 0.848, 0.3842, 0.8443], ["Si", 0.9276, 0.7238, 0.8462], ["Tb", 0.901, 0.3289, 0.6723], ["O", 0.9051, 0.4268, 0.7145], ["Tb", 0.9993, 0.3653, 0.7492], ["O", 0.7109, 0.5211, 0.7618], ["O", 0.8586, 0.3138, 0.7867], ["O", 0.263, 0.7069, 0.8289], ["Tb", 0.1251, 0.1449, 0.6661], ["O", 0.9959, 0.9789, 0.6364], ["O", 0.6637, 0.5335, 0.7004], ["Si", 0.2352, 0.4122, 0.7037], ["O", 0.4961, 0.0011, 0.637], ["O", 0.9753, 0.7072, 0.6842], ["O", 0.1472, 0.8162, 0.6368], ["O", 0.1138, 0.2518, 0.9008], ["Si", 0.8262, 0.0088, 0.9524], ["O", 0.8686, 0.9884, 0.6875], ["O", 0.3529, 0.0472, 0.8516], ["Tb", 0.6266, 0.964, 0.6657], ["O", 0.1456, 0.4517, 0.8589], ["O", 0.5435, 0.9364, 0.8938], ["O", 0.9651, 0.9988, 0.9653]]}, "structure_after_r2scan": {"lattice_angstrom": [[9.228, 5.328, 0.0], [-9.228, 5.328, 0.0], [0.0, 0.0, 45.558]], "sites_fractional": [["Si", 0.0005, 0.5032, 0.6008], ["Si", 0.1656, 0.8337, 0.6006], ["Si", 0.9983, 0.9958, 0.6007], ["Si", 0.1607, 0.3297, 0.6029], ["Si", 0.3389, 0.6711, 0.6002], ["Si", 0.3323, 0.1684, 0.6043], ["Si", 0.4953, 0.5011, 0.6029], ["Si", 0.6708, 0.8331, 0.6003], ["Si", 0.4992, 0.0019, 0.6015], ["Si", 0.6687, 0.3337, 0.6037], ["Si", 0.8336, 0.6662, 0.5986], ["Si", 0.8285, 0.162, 0.6021], ["C", 0.169, 0.6677, 0.5879], ["C", 0.3312, 0.0018, 0.5887], ["C", 0.1667, 0.1666, 0.5884], ["C", 0.3301, 0.4984, 0.5884], ["C", 0.5035, 0.8362, 0.587], ["C", 0.5003, 0.3352, 0.5903], ["C", 0.6642, 0.6627, 0.5877], ["C", 0.8344, 0.0005, 0.587], ["C", 0.6661, 0.1684, 0.5878], ["C", 0.8332, 0.4989, 0.5874], ["C", 0.9997, 0.8315, 0.586], ["C", 0.9965, 0.3336, 0.589], ["Si", 0.1671, 0.6667, 0.5461], ["Si", 0.3325, 0.0007, 0.5468], ["Si", 0.1671, 0.1667, 0.5469], ["Si", 0.3327, 0.499, 0.5466], ["Si", 0.5011, 0.8344, 0.5461], ["Si", 0.4998, 0.3336, 0.5474], ["Si", 0.6656, 0.6653, 0.5461], ["Si", 0.8334, 0.0004, 0.5461], ["Si", 0.6667, 0.1672, 0.5467], ["Si", 0.8329, 0.4988, 0.5461], ["Si", 0.0003, 0.8334, 0.5455], ["Si", 0.999, 0.3333, 0.5468], ["C", 0.1667, 0.5, 0.5326], ["C", 0.3333, 0.8333, 0.5326], ["C", 0.1667, 1.0, 0.5326], ["C", 0.3333, 0.3333, 0.5326], ["C", 0.5, 0.6667, 0.5326], ["C", 0.5, 0.1667, 0.5326], ["C", 0.6667, 0.5, 0.5326], ["C", 0.8333, 0.8333, 0.5326], ["C", 0.6667, 1.0, 0.5326], ["C", 0.8333, 0.3333, 0.5326], ["C", 0.0, 0.6667, 0.5326], ["C", 0.0, 0.1667, 0.5326], ["Si", 0.1667, 0.5, 0.491], ["Si", 0.3333, 0.8333, 0.491], ["Si", 0.1667, 1.0, 0.491], ["Si", 0.3333, 0.3333, 0.491], ["Si", 0.5, 0.6667, 0.491], ["Si", 0.5, 0.1667, 0.491], ["Si", 0.6667, 0.5, 0.491], ["Si", 0.8333, 0.8333, 0.491], ["Si", 0.6667, 1.0, 0.491], ["Si", 0.8333, 0.3333, 0.491], ["Si", 0.0, 0.6667, 0.491], ["Si", 0.0, 0.1667, 0.491], ["C", 0.1667, 0.6667, 0.4771], ["C", 0.3333, 0.0, 0.4771], ["C", 0.1667, 0.1667, 0.4771], ["C", 0.3333, 0.5, 0.4771], ["C", 0.5, 0.8333, 0.4771], ["C", 0.5, 0.3333, 0.4771], ["C", 0.6667, 0.6667, 0.4771], ["C", 0.8333, 0.0, 0.4771], ["C", 0.6667, 0.1667, 0.4771], ["C", 0.8333, 0.5, 0.4771], ["C", 0.0, 0.8333, 0.4771], ["C", 0.0, 0.3333, 0.4771], ["Si", 0.1667, 0.6667, 0.4357], ["Si", 0.3333, 0.0, 0.4357], ["Si", 0.1667, 0.1667, 0.4357], ["Si", 0.3333, 0.5, 0.4357], ["Si", 0.5, 0.8333, 0.4357], ["Si", 0.5, 0.3333, 0.4357], ["Si", 0.6667, 0.6667, 0.4357], ["Si", 0.8333, 0.0, 0.4357], ["Si", 0.6667, 0.1667, 0.4357], ["Si", 0.8333, 0.5, 0.4357], ["Si", 0.0, 0.8333, 0.4357], ["Si", 0.0, 0.3333, 0.4357], ["C", 1.0, 0.5, 0.422], ["C", 0.1667, 0.8333, 0.422], ["C", 0.0, 0.0, 0.422], ["C", 0.1667, 0.3333, 0.422], ["C", 0.3333, 0.6667, 0.422], ["C", 0.3333, 0.1667, 0.422], ["C", 0.5, 0.5, 0.422], ["C", 0.6667, 0.8333, 0.422], ["C", 0.5, 1.0, 0.422], ["C", 0.6667, 0.3333, 0.422], ["C", 0.8333, 0.6667, 0.422], ["C", 0.8333, 0.1667, 0.422], ["Si", 1.0, 0.5, 0.3805], ["Si", 0.1667, 0.8333, 0.3805], ["Si", 0.0, 0.0, 0.3805], ["Si", 0.1667, 0.3333, 0.3805], ["Si", 0.3333, 0.6667, 0.3805], ["Si", 0.3333, 0.1667, 0.3805], ["Si", 0.5, 0.5, 0.3805], ["Si", 0.6667, 0.8333, 0.3805], ["Si", 0.5, 1.0, 0.3805], ["Si", 0.6667, 0.3333, 0.3805], ["Si", 0.8333, 0.6667, 0.3805], ["Si", 0.8333, 0.1667, 0.3805], ["C", 0.1667, 0.6667, 0.3666], ["C", 0.3333, 0.0, 0.3666], ["C", 0.1667, 0.1667, 0.3666], ["C", 0.3333, 0.5, 0.3666], ["C", 0.5, 0.8333, 0.3666], ["C", 0.5, 0.3333, 0.3666], ["C", 0.6667, 0.6667, 0.3666], ["C", 0.8333, 0.0, 0.3666], ["C", 0.6667, 0.1667, 0.3666], ["C", 0.8333, 0.5, 0.3666], ["C", 0.0, 0.8333, 0.3666], ["C", 0.0, 0.3333, 0.3666], ["H", 0.1667, 0.6667, 0.3431], ["H", 0.3333, 0.0, 0.3431], ["H", 0.1667, 0.1667, 0.3431], ["H", 0.3333, 0.5, 0.3431], ["H", 0.5, 0.8333, 0.3431], ["H", 0.5, 0.3333, 0.3431], ["H", 0.6667, 0.6667, 0.3431], ["H", 0.8333, 0.0, 0.3431], ["H", 0.6667, 0.1667, 0.3431], ["H", 0.8333, 0.5, 0.3431], ["H", 0.0, 0.8333, 0.3431], ["H", 0.0, 0.3333, 0.3431], ["Si", 0.0088, 0.5026, 0.9987], ["Si", 0.1582, 0.8297, 0.9988], ["Si", 0.9972, 0.0017, 0.0012], ["Si", 0.1705, 0.3317, 0.9984], ["Si", 0.3342, 0.6648, 0.0008], ["Si", 0.3373, 0.1667, 0.9995], ["Si", 0.4994, 0.4993, 0.0011], ["Si", 0.6657, 0.8359, 0.0023], ["Si", 0.4981, 0.9946, 0.9985], ["Si", 0.6695, 0.3332, 0.9999], ["Si", 0.8296, 0.6646, 0.0003], ["Si", 0.8323, 0.1671, 0.0012], ["C", 0.1677, 0.6692, 0.0135], ["C", 0.3298, 0.9953, 0.0122], ["C", 0.1677, 0.1643, 0.0133], ["C", 0.3334, 0.4978, 0.0143], ["C", 0.4996, 0.8324, 0.0145], ["C", 0.5023, 0.3345, 0.014], ["C", 0.6665, 0.6672, 0.0136], ["C", 0.8327, 0.001, 0.0155], ["C", 0.6646, 0.1644, 0.0137], ["C", 0.8384, 0.5026, 0.0124], ["C", 0.9949, 0.8324, 0.0132], ["C", 0.0021, 0.3338, 0.0126], ["Si", 0.1669, 0.6674, 0.055], ["Si", 0.3324, 0.9985, 0.0544], ["Si", 0.167, 0.1664, 0.0549], ["Si", 0.333, 0.4989, 0.0553], ["Si", 0.4999, 0.8336, 0.0555], ["Si", 0.5, 0.3332, 0.0552], ["Si", 0.6667, 0.6666, 0.0556], ["Si", 0.8331, 0.0004, 0.0561], ["Si", 0.6658, 0.1658, 0.055], ["Si", 0.8347, 0.5007, 0.0548], ["Si", 0.999, 0.8329, 0.0553], ["Si", 0.0007, 0.3337, 0.0547], ["C", 0.1667, 0.5, 0.069], ["C", 0.3333, 0.8333, 0.069], ["C", 0.1667, 1.0, 0.069], ["C", 0.3333, 0.3333, 0.069], ["C", 0.5, 0.6667, 0.069], ["C", 0.5, 0.1667, 0.069], ["C", 0.6667, 0.5, 0.069], ["C", 0.8333, 0.8333, 0.069], ["C", 0.6667, 1.0, 0.069], ["C", 0.8333, 0.3333, 0.069], ["C", 0.0, 0.6667, 0.069], ["C", 0.0, 0.1667, 0.069], ["Si", 0.1667, 0.5, 0.1105], ["Si", 0.3333, 0.8333, 0.1105], ["Si", 0.1667, 1.0, 0.1105], ["Si", 0.3333, 0.3333, 0.1105], ["Si", 0.5, 0.6667, 0.1105], ["Si", 0.5, 0.1667, 0.1105], ["Si", 0.6667, 0.5, 0.1105], ["Si", 0.8333, 0.8333, 0.1105], ["Si", 0.6667, 1.0, 0.1105], ["Si", 0.8333, 0.3333, 0.1105], ["Si", 0.0, 0.6667, 0.1105], ["Si", 0.0, 0.1667, 0.1105], ["C", 0.1667, 0.6667, 0.1244], ["C", 0.3333, 0.0, 0.1244], ["C", 0.1667, 0.1667, 0.1244], ["C", 0.3333, 0.5, 0.1244], ["C", 0.5, 0.8333, 0.1244], ["C", 0.5, 0.3333, 0.1244], ["C", 0.6667, 0.6667, 0.1244], ["C", 0.8333, 0.0, 0.1244], ["C", 0.6667, 0.1667, 0.1244], ["C", 0.8333, 0.5, 0.1244], ["C", 0.0, 0.8333, 0.1244], ["C", 0.0, 0.3333, 0.1244], ["Si", 0.1667, 0.6667, 0.1658], ["Si", 0.3333, 0.0, 0.1658], ["Si", 0.1667, 0.1667, 0.1658], ["Si", 0.3333, 0.5, 0.1658], ["Si", 0.5, 0.8333, 0.1658], ["Si", 0.5, 0.3333, 0.1658], ["Si", 0.6667, 0.6667, 0.1658], ["Si", 0.8333, 0.0, 0.1658], ["Si", 0.6667, 0.1667, 0.1658], ["Si", 0.8333, 0.5, 0.1658], ["Si", 0.0, 0.8333, 0.1658], ["Si", 0.0, 0.3333, 0.1658], ["C", 1.0, 0.5, 0.1795], ["C", 0.1667, 0.8333, 0.1795], ["C", 0.0, 0.0, 0.1795], ["C", 0.1667, 0.3333, 0.1795], ["C", 0.3333, 0.6667, 0.1795], ["C", 0.3333, 0.1667, 0.1795], ["C", 0.5, 0.5, 0.1795], ["C", 0.6667, 0.8333, 0.1795], ["C", 0.5, 1.0, 0.1795], ["C", 0.6667, 0.3333, 0.1795], ["C", 0.8333, 0.6667, 0.1795], ["C", 0.8333, 0.1667, 0.1795], ["Si", 1.0, 0.5, 0.2211], ["Si", 0.1667, 0.8333, 0.2211], ["Si", 0.0, 0.0, 0.2211], ["Si", 0.1667, 0.3333, 0.2211], ["Si", 0.3333, 0.6667, 0.2211], ["Si", 0.3333, 0.1667, 0.2211], ["Si", 0.5, 0.5, 0.2211], ["Si", 0.6667, 0.8333, 0.2211], ["Si", 0.5, 1.0, 0.2211], ["Si", 0.6667, 0.3333, 0.2211], ["Si", 0.8333, 0.6667, 0.2211], ["Si", 0.8333, 0.1667, 0.2211], ["C", 0.1667, 0.6667, 0.2349], ["C", 0.3333, 0.0, 0.2349], ["C", 0.1667, 0.1667, 0.2349], ["C", 0.3333, 0.5, 0.2349], ["C", 0.5, 0.8333, 0.2349], ["C", 0.5, 0.3333, 0.2349], ["C", 0.6667, 0.6667, 0.2349], ["C", 0.8333, 0.0, 0.2349], ["C", 0.6667, 0.1667, 0.2349], ["C", 0.8333, 0.5, 0.2349], ["C", 0.0, 0.8333, 0.2349], ["C", 0.0, 0.3333, 0.2349], ["H", 0.1667, 0.6667, 0.2584], ["H", 0.3333, 0.0, 0.2584], ["H", 0.1667, 0.1667, 0.2584], ["H", 0.3333, 0.5, 0.2584], ["H", 0.5, 0.8333, 0.2584], ["H", 0.5, 0.3333, 0.2584], ["H", 0.6667, 0.6667, 0.2584], ["H", 0.8333, 0.0, 0.2584], ["H", 0.6667, 0.1667, 0.2584], ["H", 0.8333, 0.5, 0.2584], ["H", 0.0, 0.8333, 0.2584], ["H", 0.0, 0.3333, 0.2584], ["O", 0.5886, 0.4197, 0.9196], ["O", 0.3417, 0.2663, 0.8638], ["Tb", 0.9961, 0.0227, 0.8826], ["Tb", 0.8646, 0.5826, 0.7294], ["Si", 0.545, 0.0605, 0.7154], ["O", 0.4009, 0.5235, 0.8338], ["O", 0.8377, 0.8126, 0.7307], ["Tb", 0.9283, 0.2238, 0.8244], ["Tb", 0.3241, 0.2958, 0.8133], ["O", 0.4558, 0.1478, 0.7186], ["O", 0.8506, 0.6666, 0.6352], ["O", 0.3577, 0.1747, 0.9642], ["Si", 0.6432, 0.5653, 0.9388], ["Si", 0.9793, 0.7592, 0.9386], ["O", 0.2385, 0.4728, 0.7355], ["Tb", 0.7547, 0.4106, 0.7997], ["O", 0.9383, 0.8601, 0.8443], ["Tb", 0.3158, 0.2983, 0.9311], ["O", 0.6766, 0.1604, 0.6923], ["Si", 0.0941, 0.58, 0.9303], ["O", 0.5162, 0.5139, 0.9643], ["O", 0.5578, 0.3926, 0.8216], ["O", 0.0485, 0.4386, 0.9091], ["O", 0.5829, 0.9965, 0.7445], ["O", 0.1565, 0.3995, 0.8038], ["Tb", 0.816, 0.4027, 0.8847], ["O", 0.6799, 0.8219, 0.6356], ["O", 0.8984, 0.6428, 0.8134], ["O", 0.335, 0.5039, 0.9044], ["O", 0.7898, 0.5921, 0.8679], ["O", 0.9656, 0.6175, 0.9212], ["Si", 0.4063, 0.1623, 0.8733], ["O", 0.2761, 0.5348, 0.6808], ["O", 0.0406, 0.5159, 0.9631], ["O", 0.2587, 0.837, 0.7557], ["O", 0.9905, 0.8718, 0.9152], ["Si", 0.1687, 0.4066, 0.8929], ["O", 0.7292, 0.1847, 0.9071], ["O", 0.9874, 0.5456, 0.7675], ["Si", 0.9969, 0.9701, 0.8146], ["O", 0.3623, 0.6834, 0.636], ["O", 0.4456, 0.9085, 0.6975], ["O", 0.5797, 0.2737, 0.8749], ["O", 0.3332, 0.1801, 0.6408], ["O", 0.527, 0.6925, 0.7525], ["O", 0.1026, 0.029, 0.713], ["Tb", 0.2562, 0.0484, 0.7476], ["O", 0.1438, 0.3188, 0.6383], ["Tb", 0.5224, 0.2977, 0.6752], ["Tb", 0.5434, 0.1694, 0.9347], ["O", 0.3366, 0.3362, 0.6992], ["O", 0.6796, 0.8551, 0.9654], ["Tb", 0.299, 0.8119, 0.8691], ["O", 0.3395, 0.6597, 0.9661], ["O", 0.0875, 0.1239, 0.8323], ["O", 0.5393, 0.7139, 0.6828], ["O", 0.8142, 0.6647, 0.9593], ["O", 0.8296, 0.1443, 0.9651], ["O", 0.076, 0.7237, 0.8582], ["O", 0.1866, 0.3267, 0.9636], ["Si", 0.249, 0.519, 0.8291], ["O", 0.8179, 0.0654, 0.8651], ["O", 0.3459, 0.1132, 0.9069], ["Tb", 0.756, 0.7304, 0.6744], ["O", 0.6797, 0.342, 0.6397], ["O", 0.9123, 0.0844, 0.7415], ["Tb", 0.3715, 0.7375, 0.7311], ["Si", 0.4178, 0.608, 0.6593], ["Tb", 0.1249, 0.7284, 0.7944], ["Si", 0.7156, 0.0404, 0.8933], ["Tb", 0.4998, 0.4708, 0.7412], ["O", 0.638, 0.679, 0.9171], ["O", 0.1094, 0.8092, 0.9629], ["Si", 0.9987, 0.6782, 0.6507], ["O", 0.3458, 0.2629, 0.767], ["O", 0.2431, 0.7079, 0.9156], ["Si", 0.9327, 0.98, 0.7184], ["O", 0.8178, 0.1496, 0.6379], ["O", 0.5007, 0.9862, 0.9629], ["O", 0.68, 0.338, 0.965], ["O", 0.0619, 0.2801, 0.6963], ["O", 0.9974, 0.5271, 0.639], ["O", 0.8565, 0.9716, 0.802], ["O", 0.1, 0.9408, 0.7926], ["Tb", 0.7155, 0.9075, 0.7632], ["O", 0.8084, 0.9929, 0.9172], ["O", 0.483, 0.5155, 0.6407], ["Tb", 0.4707, 0.7384, 0.9292], ["Tb", 0.5484, 0.4824, 0.8647], ["O", 0.8566, 0.3656, 0.8419], ["Si", 0.9223, 0.697, 0.8469], ["Tb", 0.9029, 0.3258, 0.6711], ["O", 0.9049, 0.414, 0.7138], ["Tb", 0.986, 0.3408, 0.7497], ["O", 0.6858, 0.4769, 0.7596], ["O", 0.8275, 0.2443, 0.7855], ["O", 0.2691, 0.68, 0.8262], ["Tb", 0.1258, 0.1377, 0.6658], ["O", 0.9959, 0.9769, 0.6356], ["O", 0.6513, 0.5094, 0.6992], ["Si", 0.2277, 0.4008, 0.7036], ["O", 0.4977, 0.0036, 0.6364], ["O", 0.966, 0.6909, 0.6842], ["O", 0.1428, 0.8112, 0.6367], ["O", 0.1201, 0.2405, 0.9007], ["Si", 0.8263, 0.0009, 0.9526], ["O", 0.859, 0.9725, 0.6865], ["O", 0.3548, 0.0207, 0.853], ["Tb", 0.6279, 0.959, 0.6642], ["O", 0.1489, 0.4355, 0.8587], ["O", 0.5455, 0.9116, 0.8924], ["O", 0.9671, 0.9946, 0.9649]]}, "definitions": "The barrier for holes is the channel's valence edge less the insulator's, and that for electrons is the insulator's conduction edge less the channel's. By our own rule, the glass's valence edge passes over one filled level for every 20 anions, which in oxides usually puts it 0.2 to 0.7 eV under the highest, and with nitrogen can put it further. Its conduction edge passes over up to as many empty levels that are spread over fewer than ten atoms.", "run_times": ["r²SCAN and HSE06 on the channel's crystal in our DFT code (8 atoms): 8 s on 16 vCPUs (Intel Xeon).", "melt, quench and vibrations of the glass with PET-MAD, 6 runs (108 atoms): 1,714 to 2,424 s each on 4 vCPUs (AMD EPYC).", "r²SCAN relaxation of the glass in our DFT code, 6 runs (108 atoms): 284 to 584 s each on 16 vCPUs (Intel Xeon).", "levels of the glass in our DFT code, once with HSE06 and twice with dielectric-dependent PBE0, 6 runs (108 atoms): 328 to 396 s each on 16 vCPUs (Intel Xeon).", "melt and quench of the insulator on the channel with PET-MAD, 10 runs (280 atoms): 717 to 1,621 s each on 16 vCPUs (AMD EPYC, Intel Xeon).", "r²SCAN relaxation of the stack in our DFT code, 10 runs (376 atoms): 238 to 366 s each on 16 vCPUs (Intel Xeon)."]}